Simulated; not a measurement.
{"fragment": "MoBr2", "formula": "MoBr2", "covered_by": "O*, 15 in the cell, or 12.1 a nm²", "face": "tetragonal MoSi₂(112)", "about": "Part of a network of reactions for the thermal atomic layer deposition of MoSi2 on itself. The slab was cut from the crystal at rev-vdW-DF2's lattice (a = 3.215, c = 7.867 Å), and is 8.3 Å thick, with its lowest 57% of atoms held and Si outermost. In rev-vdW-DF2 it had the lowest surface energy of 19 endings of 9 low-index faces that aren't polar, each in its smallest cell, at chemical potentials midway between those of the film's equilibria with its two neighbouring solids. In rev-vdW-DF2's tests of this slab with Cl, CO and an adatom, a finer k-mesh than the energies' moved an energy of adsorption by up to 0.02 eV (1.8%), a wider cell (where the site was the same) by 0.03 eV (2.3%), and more held layers by 0.09 eV (7.4%), where the percentages are of those energies' mean size. Its outer atoms shift off their symmetric places, in patterns that lie within 0.02 eV a cell of one another. The film is taken to be this form of the crystal, though it may grow in another, or be amorphous.", "method": "Plane-wave PAW DFT in our DFT code. rev-vdW-DF2 made the structures and vibrations, from starts that learned potentials proposed, and r²SCAN+rVV10, optB88-vdW and RPBE are single points on those structures. optB88-vdW is close kin to rev-vdW-DF2, so their agreement shows little. RPBE has no dispersion, so it binds large fragments too weakly, to the slab and to each other. A star marks what is adsorbed. Energies are electronic, with no zero-point energy unless they say so. PET-MAD ran with D3 dispersion. The slab is Mo24Si60, with its lowest 48 atoms held, in a cell of 1.24 nm² by 25 Å, with a dipole correction. Its k-mesh is 2×2 shifted for structures and 3×3 for energies, which are extrapolated from a Gaussian smearing of 0.2 eV. Each energy had a search for lower electronic states. rev-vdW-DF2's also tested for a magnet, and the other methods have spin only where it found one. In a bond or a structure the slab's atoms are marked (s) and the layer's (l), and z is from the slab's highest atom under the layer alone. Atoms count as bonded within 1.22 times the sum of their covalent radii plus 0.1 Å, and hollows of different stacking aren't told apart. Wavenumbers are with the slab held still, so by the reduced mass the stretch of a bond to one of its atoms is too low, by up to about half where that atom is much the lighter. The layer is held still too, so the stretch of a heavy atom's bond to one of its light atoms can be several times too low. The layer's copies are spectators, and whatever the equation names is added to them. Every structure has that same count, which stay whole on the slab but are arranged anew, and its energy is taken against the layer alone, as its own search arranged it, which needn't be the lowest way. What is added can squeeze the spectators into the rest of a small cell, which can cost more than on a wide face at this coverage. Only a metal atom that is added, bare or in a complex, may bond to spectators, and not if one of its ligands is their like. Any other bond to one counts as another species, and so as another step. Whether such a layer would form, or last at a process's temperature, isn't tested here.", "the_layer_alone_in_rev-vdW-DF2": {"copies_by_their_bonds": {"O to 2 Si": 9, "O to 1 Mo and 2 Si": 6}, "it_rebuilds_the_face": "It moves atoms of the slab by up to about 1.5 Å."}, "known_errors": ["Against 9 binding energies of H, O and small molecules on Ru, Rh and Ir, derived from measurements, the mean absolute error was 0.33 eV (29% of the mean size) in rev-vdW-DF2, 0.49 (43%) in r²SCAN+rVV10, 0.33 (29%) in optB88-vdW and 0.29 (25%) in RPBE. In rev-vdW-DF2, all of them were too strong. RPBE's error is mostly that of NH₃ and two alkanes, which it binds too weakly or not at all. In rev-vdW-DF2, 7 differences between them of over 0.2 eV (0.61 on average) were 25% off, and 100% had the right sign. So rev-vdW-DF2 missed our pass mark (0.2 eV and 25%, with differences under 50% off and 85% right in sign). Trends between faces are barely tested. No measured case had a halogen, a precursor or a large ligand, or was on Mo or a compound.", "In all 26 whole reactions that were checked against tabulated enthalpies (of metal halides, carbonyls and RuO₄), all four methods put the way from the gaseous precursor to the film too far uphill, by a mean 1.6 to 1.9 eV a molecule (47% to 57% of the mean size). Their spread doesn't show this error, and how it's shared among the steps is unknown.", "That check is of clean faces. Among spectators only two values were checked, water's binding among O on Ru and CO's barrier to burning among O on Rh (with 0.44 of a layer, against the measured 0.5), and the mean absolute error was 0.18 eV (20% of the mean size) in rev-vdW-DF2, 0.33 (37%) in r²SCAN+rVV10, 0.18 (21%) in optB88-vdW and 0.27 (30%) in RPBE. These are too few for a pass.", "A lower arrangement may exist. A fragment that is no step's reactant has seldom had such a start.", "Of 161 random states and tops on covered faces, a search twice as long from another seed found one lower by over 0.1 eV for 29 (18%), by 1.12 eV at most, and only a higher one for 25. It found one for 1 of the 2 that had none.", "In 14 random cases with no spin in the narrower cells, VASP's r²SCAN+rVV10 gave the saddles' heights over their two ends within 0.008 eV of this program's on average (1.0% of their mean size), and 0.04 eV at worst."], "search": "The learned potential PET-MAD relaxed 56 starts, and then 32 changes to the lowest. Some were set aside, as it broke up (5 starts); one of the slab's atoms left its site (4 starts). Another learned potential relaxed the lowest again. DFT relaxed 3 of the proposed structures.", "reaction": "Mo(solid) + 2 HBr(g) → MoBr2* + H2(g)", "its_energy_eV": {"covered": {"rev-vdW-DF2": -1.22, "r²SCAN+rVV10": -1.49, "optB88-vdW": -1.36, "RPBE": -0.15, "range": "1.34 eV, 127% of their mean size (0.27 eV without RPBE)", "signs": "agree"}, "clean": {"rev-vdW-DF2": -3.08, "r²SCAN+rVV10": -3.44, "optB88-vdW": -3.15, "RPBE": -2.59}}, "rise_from_the_clean_face_eV": {"rev-vdW-DF2": 1.86, "r²SCAN+rVV10": 1.95, "optB88-vdW": 1.79, "RPBE": 2.44, "range": "0.65 eV, 32% of their mean size (0.16 eV without RPBE)", "signs": "agree"}, "in_rev-vdW-DF2": {"bonded": "Mo to 2 Mo and 4 Si; Br to 1 Si; Mo to a spectator's O (×2)", "bonded_on_the_clean_face": "Mo to 2 Mo and 5 Si; Br to 1 Si (×2)", "bonds_to_the_slab_Å": {"Mo1–Si(s)": [2.45, 2.61, 2.68, 2.77], "Mo1–Mo(s)": [2.78, 3.19], "Br3–Si(s)": [2.26]}, "own_bonds_Å": {"Mo1–Br2": 2.44}, "bader_charge_e": -0.05, "bader_charges_e": {"Mo1": 0.87, "Br2": -0.34, "Br3": -0.58}, "work_function_eV": {"the_layer_alone": 5.82, "with_it": 5.83}, "to_the_nearest_spectators_Å": ["Mo1–O(l) 2.17", "Mo1–O(l) 2.19", "Br2–O(l) 3.08"], "structure_Å": "Mo1 0.00 0.00 0.08; Br2 0.93 -0.80 2.18; Br3 -1.37 1.96 2.28; Si(s) -0.62 -0.14 -2.45; Mo(s) -1.34 2.22 -1.77; Mo(s) 1.84 -0.87 -1.81; Si(s) 1.06 2.33 -0.98; Si(s) -2.38 1.19 0.41; Si(s) -0.14 -2.40 -0.38; O(l) 1.94 0.87 -0.37; O(l) -2.06 -0.50 0.62; O(l) 0.60 -3.47 0.68"}, "doubts": ["Some of these results are doubtful; see the notes after them."], "notes_on_the_results": {"doubts": ["MoBr2*, with the layer, moves an atom of the slab by about 1.47 Å, so it doesn't simply lie on the face as that was cut."]}, "run_times": ["a search for a fragment's layers with the learned potential PET-MAD (105 atoms): 2,355 s on 16 vCPUs (AMD EPYC).", "anneals by molecular dynamics, and relaxations with a learned potential, and not DFT (99 atoms): 109 s on one shared H100.", "relaxations with a learned potential, and not DFT, 2 runs (99 to 102 atoms): 1 s each on one shared H100.", "rev-vdW-DF2 relaxation of a slab in our DFT code, 8 runs (99 to 102 atoms): 56 to 255 s each on 16 vCPUs (AMD EPYC, Intel Xeon).", "rev-vdW-DF2 single point on a slab in our DFT code, with a search for lower electronic states, 3 runs (99 to 102 atoms): 24 to 371 s each on 16 vCPUs (AMD EPYC).", "a search for a fragment's poses with the learned potential PET-MAD (87 atoms): 571 s on 16 vCPUs (AMD EPYC).", "a search for a fragment's poses among spectators with the learned potential PET-MAD (102 atoms): 520 s on 16 vCPUs (Intel Xeon).", "r²SCAN+rVV10 single point on a slab in our DFT code, with a search for lower electronic states, 2 runs (99 to 102 atoms): 122 to 127 s each on 16 vCPUs (AMD EPYC).", "optB88-vdW single point on a slab in our DFT code, with a search for lower electronic states, 2 runs (99 to 102 atoms): 39 to 55 s each on 16 vCPUs (AMD EPYC).", "RPBE single point on a slab in our DFT code, with a search for lower electronic states, 2 runs (99 to 102 atoms): 28 to 100 s each on 16 vCPUs (AMD EPYC, Intel Xeon).", "rev-vdW-DF2 force constants of an adsorbate by finite differences in our DFT code (102 atoms): 862 s on 16 vCPUs (Intel Xeon)."]}